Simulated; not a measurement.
{"material": "amorphous SiO₂/largely crystalline HfO₂ with an oxide layer of 75% Dy and 25% La", "family": "dipole layers between amorphous silica and largely crystalline hafnia", "design": {"dopant": "La", "codopant": "Dy", "share": 75}, "added_cations_1e14_per_cm2": {"Dy": 5.44, "La": 1.81}, "method": "Learned potentials made this structure. NEP89 quenched the two films, and PET-MAD relaxed them, and then, with every mass set to 25 u, melted the middle of the stack at 5000 K, held it at 3200 K for 4.5 ps, cooled it to 1400 K in 9 ps and then to 100 K, and relaxed it. r²SCAN in our DFT code at 500 eV (PAW, Γ point, dipole correction) then relaxed it for up to 12 steps, towards 0.12 eV/Å. Atoms tagged 0 stayed where the potentials put them, and those tagged 2 moved as one body. The undoped stacks' and crystalline oxides' values were calculated beforehand in our DFT code, with the same PAW files. A threshold shift is the vacuum step of a blank, which is the same stack with a layer of HfO₂, less this stack's. The learned potential is poor for open 4f shells, so it melted Y in place of Dy, and only the DFT relaxation tells the two apart. There Dy is trivalent, with its 4f electrons held in the core, so their levels are left out of the gap.", "check_against_measurements": "This method missed its check: for six elements, differences between mean shifts were 0.32 V off, where 0.25 was allowed and predicting no change gives 0.44. That supports a large change's direction, and not its size. The other quantities are unchecked. Measured with Dy alone, in other stacks: about −0.25 V from a 1 nm cap, of which an unknown share reached the interface (Van Elshocht et al., Journal of Vacuum Science and Technology B 27, 209, 2009).", "limits": "There is no silicon channel, gate metal or fixed charge, and the layer was put at the interface by hand. The potentials have no explicit long-range electrostatics. PET-MAD's energies favour large dipoles more than r²SCAN's do, so it probably exaggerates differences between layers. The slab's free faces can set its gap. The melt's height is fixed by an assumed volume for each oxide, which the added thickness mostly repeats.", "note": "This is one small glass. Its step scatters from glass to glass by 0.6 to 1.2 V, depending on the layer, so only the mean of many is a prediction. A state's shares are as our DFT code divides it among the atoms, and another division would give other shares.", "caution": "Some of these results are doubtful; see the notes after them.", "zero_of_the_shifts": "The blank only adds HfO₂ to HfO₂, which should shift nothing, yet its vacuum step lies 0.26 ± 0.05 V from that of the stack with no layer, for an unknown cause. So the zero of these shifts is unsure by about that much, and those from the blank were mostly more negative than the measured ones.", "threshold_shift_of_all_cells_V": {"mean": -0.403, "standard_error": 0.076, "cells": 128, "mean_from_the_stack_with_no_layer": -0.138}, "r2SCAN": {"vacuum_step_hafnia_less_silica_eV": -0.776, "slab_gap_eV": 3.943, "highest_filled_state_shares": {"O": 0.94, "Si": 0.0, "Hf": 0.03, "Dy": 0.02, "La": 0.01}, "lowest_empty_state_shares": {"O": 0.4, "Si": 0.0, "Hf": 0.6, "Dy": 0.0, "La": 0.0}, "threshold_shift_V": -0.619, "largest_force_left_eV_per_angstrom": 0.084, "dopants": {"Dy": {"effective_coordination_number": 5.09, "oxygen_bond_angstrom": 2.24, "share_of_its_oxygens_on_Si": 0.68, "share_of_its_oxygens_on_Hf": 0.32}, "La": {"effective_coordination_number": 5.27, "oxygen_bond_angstrom": 2.389, "share_of_its_oxygens_on_Si": 0.36, "share_of_its_oxygens_on_Hf": 0.64}}, "Si_O_Si_bridges": 40, "oxygens_on_one_Si": 16, "O_O_bonds": 0}, "structure_from_the_learned_potentials": {"cell_angstrom": [10.5, 10.5, 29.0], "elements": "O O Si O Si O O O O O Si Si O O O O O O O Si O O Si O O O O O Si O O O O Si O Si O Si O O Si O O O Si O O O Si O Si Si Si Si Si O O O O O O O O O Si Si Si Si O Si O Si O O O Hf O O O O O O O Hf Hf O O O O O Hf Hf O O O O O O Hf Hf O O Hf O Hf O O Hf Hf O Hf Hf O O Hf O Hf O O Hf O O O O O O Hf O Hf O O Hf O O O Hf O Hf Hf O O Hf Hf O Dy Dy O O Dy La O O O Dy O O Dy Dy O O O O La O", "tags": "11101100100001111100010011001010101110101001101101000000001100000111111121221212111222211121221111211111122112211222122221212222112211121122211211111111111111111111", "positions_angstrom": [[4.604, 4.785, 11.267], [10.184, 4.768, 9.308], [2.368, 0.565, 9.338], [2.556, 7.418, 8.544], [2.003, 2.867, 15.741], [7.948, 0.999, 12.823], [2.048, 0.667, 7.717], [3.734, 3.728, 5.783], [1.593, 9.567, 9.704], [0.396, 8.59, 7.499], [4.088, 7.032, 8.194], [5.14, 9.681, 6.664], [4.251, 5.845, 7.106], [3.179, 2.66, 16.877], [8.352, 9.164, 15.076], [9.658, 3.028, 12.653], [0.227, 7.357, 9.936], [9.616, 5.508, 11.712], [7.866, 5.01, 7.394], [4.957, 4.532, 6.468], [5.914, 10.472, 7.866], [8.414, 10.385, 8.852], [1.022, 4.642, 8.357], [4.654, 8.32, 7.404], [6.582, 0.9, 10.076], [6.523, 8.756, 10.02], [7.579, 8.41, 7.695], [7.849, 2.363, 8.134], [9.272, 1.529, 12.13], [9.134, 9.117, 5.622], [0.539, 2.654, 16.543], [1.551, 3.405, 7.445], [6.874, 4.103, 9.795], [1.189, 8.236, 8.847], [8.592, 8.403, 11.863], [9.65, 6.056, 10.173], [2.294, 9.298, 12.665], [7.139, 3.821, 8.214], [2.796, 6.584, 11.669], [9.204, 5.132, 5.251], [3.453, 5.668, 10.509], [6.347, 9.361, 5.589], [3.873, 10.435, 5.991], [2.319, 4.964, 9.453], [7.39, 7.753, 10.99], [7.524, 7.031, 5.508], [7.183, 4.194, 12.256], [1.856, 1.547, 10.468], [2.306, 0.413, 6.133], [6.309, 6.887, 15.313], [7.704, 5.474, 5.846], [7.001, 9.549, 8.689], [0.225, 5.644, 5.639], [2.143, 3.384, 5.903], [7.676, 8.526, 6.07], [5.615, 3.677, 7.685], [6.231, 4.824, 5.439], [2.024, 1.841, 5.4], [4.577, 6.564, 9.634], [9.044, 1.818, 10.52], [0.423, 7.21, 5.183], [0.58, 5.734, 7.233], [1.295, 9.807, 5.468], [1.266, 4.502, 5.074], [0.193, 8.676, 5.908], [5.98, 3.923, 11.151], [8.787, 4.38, 12.637], [8.01, 1.34, 9.41], [8.156, 6.665, 9.979], [5.098, 0.991, 10.72], [4.653, 0.11, 12.0], [5.022, 7.85, 15.362], [9.132, 6.923, 22.091], [0.025, 7.914, 13.932], [7.382, 9.676, 23.864], [5.635, 8.387, 23.485], [3.904, 0.359, 20.266], [2.136, 4.403, 21.901], [3.814, 7.266, 14.423], [3.886, 1.993, 23.923], [8.911, 5.042, 14.088], [0.365, 10.261, 16.59], [4.659, 7.949, 16.941], [9.138, 3.144, 23.489], [0.384, 0.559, 22.39], [5.64, 4.395, 21.904], [0.388, 1.993, 23.918], [3.706, 3.088, 19.786], [0.308, 0.283, 20.109], [5.499, 0.223, 18.149], [9.133, 8.388, 23.483], [9.106, 9.385, 19.734], [3.879, 9.677, 23.859], [7.383, 7.236, 23.911], [2.183, 0.62, 18.396], [9.476, 8.164, 17.988], [3.866, 5.624, 20.289], [7.252, 8.364, 19.482], [7.384, 5.804, 22.385], [7.302, 1.42, 18.065], [7.345, 0.371, 20.269], [2.18, 5.566, 18.303], [5.685, 9.601, 19.834], [0.614, 3.03, 19.436], [2.1, 9.589, 19.771], [3.881, 7.238, 23.911], [3.884, 4.433, 23.857], [2.102, 4.267, 19.83], [0.218, 1.227, 18.001], [0.38, 9.678, 23.855], [3.882, 5.806, 22.385], [10.082, 8.562, 15.961], [7.426, 5.086, 20.11], [7.388, 1.991, 23.926], [3.884, 0.559, 22.397], [0.386, 4.434, 23.852], [3.762, 6.917, 18.463], [5.638, 9.646, 21.906], [2.135, 6.926, 22.087], [5.638, 3.141, 23.491], [2.137, 1.673, 22.103], [8.939, 0.188, 18.219], [5.634, 6.92, 22.094], [2.111, 8.191, 18.3], [2.131, 9.649, 21.901], [9.136, 4.398, 21.901], [2.137, 3.145, 23.487], [5.637, 1.67, 22.11], [3.977, 1.632, 18.43], [9.515, 5.397, 18.132], [9.135, 1.674, 22.105], [7.386, 0.556, 22.398], [0.4, 5.552, 20.273], [0.794, 6.855, 16.351], [5.38, 5.643, 18.22], [2.133, 8.39, 23.48], [4.099, 8.326, 19.827], [5.512, 4.381, 19.746], [0.383, 5.808, 22.379], [7.388, 4.432, 23.859], [9.128, 9.649, 21.904], [9.312, 4.177, 19.709], [0.522, 6.917, 18.564], [0.384, 7.238, 23.907], [8.013, 7.218, 13.958], [7.012, 0.229, 14.545], [5.877, 2.767, 18.639], [2.283, 1.963, 14.446], [2.314, 0.966, 12.584], [1.82, 6.396, 14.042], [5.352, 9.212, 14.491], [8.771, 2.746, 18.465], [6.35, 7.276, 12.134], [0.235, 8.934, 11.993], [4.007, 0.577, 9.548], [8.815, 6.713, 15.927], [10.082, 4.862, 16.047], [4.312, 8.433, 12.489], [5.215, 2.494, 11.322], [7.197, 1.535, 16.167], [0.047, 0.551, 12.39], [0.358, 8.276, 20.101], [7.349, 6.84, 17.593], [1.685, 4.414, 15.206]]}, "structure_after_r2SCAN": {"cell_angstrom": [10.5, 10.5, 29.0], "elements": "O O Si O Si O O O O O Si Si O O O O O O O Si O O Si O O O O O Si O O O O Si O Si O Si O O Si O O O Si O O O Si O Si Si Si Si Si O O O O O O O O O Si Si Si Si O Si O Si O O O Hf O O O O O O O Hf Hf O O O O O Hf Hf O O O O O O Hf Hf O O Hf O Hf O O Hf Hf O Hf Hf O O Hf O Hf O O Hf O O O O O O Hf O Hf O O Hf O O O Hf O Hf Hf O O Hf Hf O Dy Dy O O Dy La O O O Dy O O Dy Dy O O O O La O", "tags": "11101100100001111100010011001010101110101001101101000000001100000111111121221212111222211121221111211111122112211222122221212222112211121122211211111111111111111111", "positions_angstrom": [[4.562, 4.766, 11.241], [10.178, 4.763, 9.296], [2.366, 0.558, 9.33], [2.556, 7.418, 8.544], [1.881, 2.96, 15.595], [7.92, 1.024, 12.702], [2.048, 0.667, 7.717], [3.734, 3.728, 5.783], [1.578, 9.571, 9.696], [0.396, 8.59, 7.499], [4.088, 7.032, 8.194], [5.14, 9.681, 6.664], [4.251, 5.845, 7.106], [3.06, 2.769, 16.72], [8.19, 9.232, 14.922], [9.627, 3.065, 12.626], [0.206, 7.358, 9.91], [9.548, 5.529, 11.664], [7.866, 5.01, 7.394], [4.957, 4.532, 6.468], [5.914, 10.472, 7.866], [8.42, 10.376, 8.866], [1.022, 4.642, 8.357], [4.654, 8.32, 7.404], [6.587, 0.886, 10.061], [6.462, 8.743, 9.98], [7.579, 8.41, 7.695], [7.849, 2.363, 8.134], [9.264, 1.572, 12.077], [9.134, 9.117, 5.622], [0.418, 2.749, 16.384], [1.551, 3.405, 7.445], [6.86, 4.116, 9.786], [1.189, 8.236, 8.847], [8.527, 8.416, 11.76], [9.618, 6.063, 10.125], [2.24, 9.281, 12.614], [7.139, 3.821, 8.214], [2.761, 6.609, 11.604], [9.204, 5.132, 5.251], [3.433, 5.666, 10.488], [6.347, 9.361, 5.589], [3.873, 10.435, 5.991], [2.312, 4.96, 9.433], [7.342, 7.72, 10.915], [7.524, 7.031, 5.508], [7.137, 4.189, 12.234], [1.866, 1.572, 10.429], [2.306, 0.413, 6.133], [6.226, 6.881, 15.227], [7.704, 5.474, 5.846], [7.001, 9.549, 8.689], [0.225, 5.644, 5.639], [2.143, 3.384, 5.903], [7.676, 8.526, 6.07], [5.615, 3.677, 7.685], [6.231, 4.824, 5.439], [2.024, 1.841, 5.4], [4.572, 6.564, 9.632], [9.067, 1.872, 10.467], [0.423, 7.21, 5.183], [0.58, 5.734, 7.233], [1.295, 9.807, 5.468], [1.266, 4.502, 5.074], [0.193, 8.676, 5.908], [5.947, 3.922, 11.128], [8.735, 4.401, 12.597], [8.015, 1.342, 9.402], [8.128, 6.661, 9.887], [5.102, 0.971, 10.707], [4.684, 0.097, 11.996], [4.94, 7.838, 15.238], [8.95, 7.02, 21.904], [-0.115, 7.994, 13.809], [7.2, 9.773, 23.677], [5.453, 8.484, 23.298], [3.737, 0.46, 20.08], [1.955, 4.5, 21.714], [3.776, 7.214, 14.28], [3.704, 2.09, 23.736], [8.834, 5.091, 14.028], [0.208, 10.363, 16.423], [4.52, 8.016, 16.79], [8.957, 3.241, 23.302], [0.202, 0.656, 22.203], [5.458, 4.492, 21.717], [0.206, 2.09, 23.731], [3.526, 3.185, 19.6], [0.13, 0.389, 19.923], [5.335, 0.306, 17.961], [8.951, 8.485, 23.296], [8.929, 9.497, 19.558], [3.698, 9.774, 23.672], [7.202, 7.332, 23.724], [2.015, 0.723, 18.226], [9.32, 8.277, 17.84], [3.681, 5.721, 20.103], [7.08, 8.462, 19.302], [7.202, 5.901, 22.197], [7.13, 1.509, 17.861], [7.167, 0.469, 20.083], [2.002, 5.658, 18.124], [5.517, 9.695, 19.649], [0.435, 3.134, 19.252], [1.937, 9.693, 19.591], [3.699, 7.334, 23.723], [3.702, 4.529, 23.669], [1.925, 4.361, 19.649], [0.052, 1.325, 17.826], [0.198, 9.775, 23.668], [3.701, 5.903, 22.197], [9.923, 8.661, 15.814], [7.247, 5.179, 19.893], [7.206, 2.088, 23.738], [3.703, 0.656, 22.21], [0.204, 4.531, 23.665], [3.595, 6.999, 18.304], [5.456, 9.743, 21.719], [1.953, 7.022, 21.9], [5.457, 3.238, 23.304], [1.955, 1.77, 21.915], [8.767, 0.298, 18.043], [5.452, 7.016, 21.907], [1.952, 8.287, 18.142], [1.95, 9.746, 21.714], [8.955, 4.495, 21.714], [1.955, 3.242, 23.3], [5.455, 1.767, 21.922], [3.821, 1.72, 18.259], [9.36, 5.502, 17.986], [8.953, 1.771, 21.918], [7.204, 0.653, 22.21], [0.228, 5.65, 20.098], [0.668, 6.962, 16.205], [5.188, 5.7, 18.036], [1.951, 8.486, 23.293], [3.939, 8.419, 19.652], [5.328, 4.458, 19.559], [0.201, 5.905, 22.192], [7.207, 4.529, 23.672], [8.946, 9.746, 21.717], [9.14, 4.261, 19.531], [0.36, 7.032, 18.423], [0.203, 7.335, 23.719], [7.917, 7.256, 13.856], [6.841, 0.272, 14.35], [5.708, 2.841, 18.473], [2.184, 2.029, 14.328], [2.295, 0.953, 12.538], [1.706, 6.502, 13.956], [5.265, 9.175, 14.339], [8.584, 2.865, 18.259], [6.309, 7.205, 12.042], [0.163, 8.981, 11.903], [4.003, 0.52, 9.553], [8.719, 6.808, 15.812], [9.994, 4.966, 15.941], [4.263, 8.398, 12.388], [5.196, 2.486, 11.27], [7.026, 1.586, 15.964], [0.036, 0.59, 12.321], [0.193, 8.386, 19.948], [7.226, 6.858, 17.491], [1.572, 4.499, 15.06]]}, "notes_on_the_results": {"known_limit": "Where our DFT code holds a lanthanide's 4f shell in the core, it uses pslibrary's PAW files with an added f projector. That projector was set by agreement with VASP, so a repeat in VASP isn't wholly independent. "}, "run_times": ["melt and quench of 2 cells with the learned potential PET-MAD, 64 runs (164 atoms): 2,496 to 7,906 s each on 4 vCPUs (AMD EPYC, Intel Xeon).", "r²SCAN relaxation in our DFT code, 128 runs (164 atoms): 144 to 1,318 s each on 16 vCPUs (AMD EPYC, Intel Xeon).", "HSE06 single point in our DFT code, 4 runs (164 atoms): 440 to 667 s each on 16 vCPUs (AMD EPYC)."]}